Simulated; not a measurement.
{"formula": "Li2IrF6", "space_group": "P4_2/mnm", "property": "lattice thermal conductivity", "of": {"temperature_K": 300}, "method": {"name": "harmonic phonons by finite displacements in r²SCAN", "program": "Our DFT code for the forces and phonopy 4.13 for the interpolation, with our own scripts for the force constants and sums", "known_error": "In our tests of r²SCAN, 11 of 136 crystals with a measured structure had an imaginary mode, and in 7 crystals whose lowest mode was at 20i to 73i cm⁻¹, VASP's lay within 9 cm⁻¹ of it."}, "notes": ["The values leave out spin–orbit coupling.", "The remaining notes are on the crystal's structure and ground state.", "The magnetic orders were compared without spin–orbit coupling, which is strong on Ir, and can change which is lowest.", "r²SCAN can choose the wrong magnetic order, or give one to a crystal that really has none."], "caution": "The crystal's structure or ground state is in some doubt; see the notes after the results.", "values": {"conductivity_W_per_m_K": null}, "structure": {"cell": {"a": 4.616, "c": 9.155}, "sites": [["Li", "4e", 0, 0, 0.3335], ["Ir", "2a", 0, 0, 0], ["F", "4f", 0.2951, 0.2951, 0], ["F", "8j", 0.3044, 0.3044, 0.338]], "relaxed_in": "r²SCAN", "starting_structure": "a calculated one from the Alexandria database"}, "ground_state": {"method": "r²SCAN", "program": "our DFT code", "energy_above_hull_meV_per_atom": 0, "magnetic_order": "ferromagnetic", "kind_of_order_is_decided_in_this_method": false}, "notes_on_the_results": {"notes": ["No conductivity was calculated, since the Boltzmann equation needs every phonon to be real.", "There are imaginary modes at 6 of the 6 wavevectors that were calculated. The lowest calculated mode is 309i cm⁻¹ at Γ. It has 78% of its kinetic energy on F and 22% on Li. Li moves furthest. So the crystal, as calculated, would distort at 0 K.", "The remaining notes are on the crystal's structure and ground state.", "The magnetic order is undecided, since the lowest states are too close to rank with confidence.", "Without a U, the gap in r²SCAN of a compound with moments on an open d shell can be several times too narrow."]}, "run_times": {"this_property": ["Our DFT code, r²SCAN single point, 42 runs (spin-polarised): from 15 s (18 atoms, 512 k-points) to 6.7 min (36 atoms, 256 k-points) on 16 vCPUs (Intel Xeon), summing to 2.9 h.", "Our DFT code, PBEsol+U single point, 6 runs (18 atoms, spin-polarised): from 9 s (32 k-points, light settings) to 26 s (256 k-points) on 4 vCPUs (Intel Xeon), summing to 92 s.", "Our DFT code, PBEsol+U search for the lowest filling of the orbitals, 2 runs (18 atoms, 18 k-points, spin-polarised, light settings): 6 s to 3.2 min each on 4 vCPUs (Intel Xeon).", "Our DFT code, PBEsol+U relaxation (18 atoms, 100 k-points, spin-polarised, 6 steps): 11 s on 16 vCPUs (Intel Xeon).", "Our DFT code, PBEsol+U single point with band energies (18 atoms, 192 k-points, bands at 66 k-points, spin-polarised): 13 s on 16 vCPUs (Intel Xeon).", "Our DFT code, PBEsol+U single point with band energies (18 atoms, 192 k-points, bands at 13 k-points, spin-polarised): 24 s on 4 vCPUs (Intel Xeon).", "Our DFT code, PBEsol+U DFPT permittivity and Born charges with their ground state (18 atoms, 128 k-points, further k-points of its own for the field's response, spin-polarised): 33 s on 16 vCPUs (AMD EPYC).", "phonopy, phonon spectrum and thermal properties from given force constants (18 atoms): 3 s on 4 vCPUs (AMD EPYC).", "phonopy, phonon density of states from given force constants (18 atoms): 2 s on 4 vCPUs (AMD EPYC).", "Together these used 48 vCPU-hours."]}}